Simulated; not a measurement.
{"material": "perovskite SrTiO₃ with 1 La for Sr and 1 Al for Ti in 4 formula units, in the lowest arrangement found, as a (001) film at −3% biaxial strain", "wanted": "its permittivity, soft modes and gap, as a capacitor's dielectric", "series": ["perovskite SrTiO₃ with 1 La for Sr and 1 Al for Ti in 4 formula units, in the lowest arrangement found, as a (001) film under biaxial strain: the strain changes"], "method": "Plane-wave PAW DFT in VASP 6.6.1 (a patched build, r10), at 0 K and without spin, in a neutral periodic cell, Sr₃LaTi₃AlO₁₂. It has a cutoff of 600 eV, mostly the GW potentials, a correction for Pulay stress, and 16 k-points, moved a quarter of a step off Γ. The learned potential PET-MAD searched for distortions from 33 shaken starts, and PBEsol relaxed its lowest minimum. As the cell repeats, its added La and Al atoms form endless rows of sites under 4 Å apart. Each functional relaxed the atoms and the lattice itself, and went on downhill wherever a vibration at Γ was unstable, alone or with a strain, whose stiffness was taken from the learned potential. So only distortions with this cell's period were tried. The film is a bulk cell with no surfaces, which can stretch and shear out of its plane. Its strain is counted from the stress-free cell's lattice in the same functional, made cubic at its own volume, and is positive in tension. Force constants are by central differences: along all 57 directions in PBEsol, and along the soft and polar ones (14 in r²SCAN+rVV10 and 13 in the LDA) in the others, with PBEsol's between the rest. Optical permittivities and Born charges are by perturbation theory, which VASP doesn't have for meta-GGAs. So each permittivity that is labelled r²SCAN+rVV10 has that functional's structure and forces, but PBEsol's optical part and Born charges on that structure. For fields of 1 MV/cm, the atoms are relaxed at fixed strain under the field's forces on their zero-field Born charges, with the symmetry that the field leaves. Gaps are on a finer mesh through Γ. A hybrid's is for the r²SCAN+rVV10 structure, as PBEsol's gap there plus the hybrid's change from it on a coarse mesh. The dielectric-dependent hybrid is PBE0 with its share of exact exchange set to 1 over PBEsol's mean optical permittivity there.", "definitions": "Permittivities are relative and at fixed strain, for one domain with classical ions at 0 K, and have no part from moving walls, hopping defects or carriers. a, b and c are the conventional axes of the ideal perovskite structure, as this cell deforms them. Where it shears them, values along a, b and c are along the three perpendicular directions that lie nearest to them. A mean is a third of the trace. A numerical range is for every force constant being 0.1 eV/Å² stiffer or softer, and a permittivity is given as over a value where a direction that carries a dipole is too flat to resolve. The permittivity between two fields is the change in electric displacement over the change in field, each applied to the relaxed cell. An axis's soft mode is the lowest transverse vibration that gives at least a tenth of the ions' permittivity along it, or else the one that gives most. Where several give about a tenth, a slight change in the forces can change which that is. Even with no strain, a film's plane can split equal vibrations, and so their share. A negative frequency is an imaginary one. A polar distortion is one that allows a polarisation which the ions on their ideal sites wouldn't, and may be only a dopant's off-centring. Shifts are from the nearest ideal sites, less the anions' mean shift. Their polarisation has no part from the electrons, and includes that of the atoms that move around a dopant or vacancy, which isn't ferroelectricity. Space groups hold within 0.012 Å, and coordinations are Hoppe's effective ones. A cell's framework is the bonds of the cations on Ti's sites, up to 1.3 times each one's mean length. The cell counts as its phase while it keeps most of the ideal framework's bonds, gains few others, and keeps roughly its shape, so it may be tilted, distorted, or rebuilt around a dopant.", "known_errors": ["Against measurements, where the first method is judged by marks that were set beforehand. In these checks alone, a cell with any polar distortion counts as having a 1/ε of 0, since none of the measured crystals is ferroelectric.", "1/ε of titanates and KTaO₃ at room temperature, in r²SCAN+rVV10, PBEsol and the LDA: 5 values are off by a mean 46%, 61% and 32%, or with signs −43%, −61% and −12% (mark 20%). That misses. Scored again afterwards, with each polar cell's own permittivity: 5 values are off by a mean 36%, 42% and 32%, or with signs −33%, −41% and −12%.", "1/ε of rutile, titanates and BaZrO₃ under 50 K, in r²SCAN+rVV10, PBEsol and the LDA: 6 values are off by a mean 32%, 49% and 31%, or with signs −27%, −49% and −2.7% (mark 20%). That misses.", "1/ε between undoped oxides or their axes, in r²SCAN+rVV10, PBEsol and the LDA: 20 changes are off by 23%, 24% and 26% of their mean size (mark 50%); the sign is right in 20, 20 and 20 of 20 (mark 80%). That passes. Scored again afterwards, with each polar cell's own permittivity: 20 changes are off by 24%, 26% and 26% of their mean size; the sign is right in 20, 19 and 20 of 20.", "1/ε with doping or alloying, in rutile, perovskites and MgO, where Al in rutile has only a sign, in r²SCAN+rVV10, PBEsol and the LDA: 7 changes are off by 132%, 122% and 136% of their mean size (mark 50%); the sign is right in 8, 5 and 7 of 10 (mark 80%). That misses. Scored again afterwards, with each polar cell's own permittivity: 7 changes are off by 62%, 72% and 63% of their mean size; the sign is right in 8, 6 and 7 of 10.", "Whether a crystal, alloy or strained film is ferroelectric when cold, in r²SCAN+rVV10, PBEsol and the LDA: it's right in 17, 15 and 17 of 19 (mark 80%). That passes.", "Anatase's soft mode under strain, with no measurement on strained rutile, in r²SCAN+rVV10, PBEsol and the LDA: 3 changes are off by 113%, 121% and 62% of their mean size (mark 50%); the sign is right in 3, 3 and 3 of 3 (mark 100%). That misses.", "SrTiO₃'s permittivity between ±1 MV/cm at room temperature, from a fit that is probably extrapolated, and which of two directions in rutile a field lowers more, in r²SCAN+rVV10, PBEsol and the LDA: 1 value is off by 39%, 54% and 17%, or with signs 39%, 54% and 17% (mark 30%); the sign is right in 1, 1 and 1 of 1 (mark 100%). That misses.", "Undoped oxides' soft modes at room temperature, in r²SCAN+rVV10, PBEsol and the LDA: 11 values are off by a mean 17%, 27% and 15%, or with signs −14%, −27% and −9% (mark 15%). That misses.", "Lattice constants from rutile to RuO₂, IrO₂ and SnO₂, in r²SCAN+rVV10, PBEsol and the LDA: 6 changes are off by 10%, 17% and 16% of their mean size (mark 20%); the sign is right in 6, 6 and 6 of 6 (mark 100%). That passes.", "Undoped oxides' lattice constants at room temperature, in r²SCAN+rVV10, PBEsol and the LDA: 12 values are off by a mean 0.2%, 0.3% and 1.2%, or with signs −0.2%, −0.3% and −1.2% (mark 0.5%). That passes.", "Undoped oxides' optical permittivity, which for the first method is PBEsol's on its structure, in r²SCAN+rVV10, PBEsol and the LDA: 7 values are off by a mean 15%, 16% and 15%, or with signs 15%, 16% and 15% (mark 10%). That misses.", "Undoped oxides' gaps, mostly optical ones, in HSE06, the dielectric-dependent hybrid, r²SCAN+rVV10, PBEsol and the LDA: 18 values are off by a mean 8%, 6%, 29%, 42% and 40%, or with signs −2.6%, 3.0%, −29%, −42% and −40% (mark 10%); 11 changes are off by 38%, 20%, 38%, 48% and 43% of their mean size (mark 50%); the sign is right in 10, 11, 10, 9 and 10 of 11 (mark 80%). That passes.", "Undoped SrTiO₃ is slightly ferroelectric here in r²SCAN+rVV10 and PBEsol, but not in the LDA, so a change that undoes this can raise its permittivity. The real crystal isn't polar even when cold, because of its ions' quantum motion, which is left out here.", "A ferroelectric cell's permittivity is that of one frozen domain. So a dopant or strain that makes it more polar can lower it here, and yet raise it at room temperature, by bringing the Curie point nearer. No such permittivity has a check against measurements.", "A finer k-mesh moved a soft mode's force constant by up to 0.1 eV/Å² in rutile, anatase and SrTiO₃, which is about 3% of a permittivity of 100, and 30% of one of 1,000. Equivalent axes can differ by as much. Four cases were repeated whole on finer meshes, which moved their gaps by under 1%.", "In the first 63 repeats in Quantum ESPRESSO, with other potentials, PBEsol's 1/ε differed by a median 3%. Soft crystals differed more: KTaO₃'s permittivity was about 330 here and 2,500 there, and BaO's 109 and 75.", "A doped cell is one arrangement, and not an average over them. So the arrangement, and the cell's shape, can decide the sign of a change, and of a trend with the share.", "The learned potential slightly favours polar forms. Of the first 135 cells that were searched again from another seed, two ended lower, by 1 and 4 meV per formula unit. "], "static_permittivity_normal_to_the_film": {"r²SCAN+rVV10": 121, "PBEsol": 139, "LDA": 88.8}, "static_permittivity_along_a_b_c": {"r²SCAN+rVV10": [44.6, 61.1, 121], "PBEsol": [48.7, 69.5, 139], "LDA": [41.7, 54.5, 88.8]}, "mean_static_permittivity": {"r²SCAN+rVV10": 75.7, "PBEsol": 85.6, "LDA": 61.7}, "optical_permittivity_along_a_b_c": {"PBEsol on the r²SCAN+rVV10 structure": [5.69, 5.83, 5.6], "PBEsol": [5.68, 5.81, 5.61], "LDA": [5.69, 5.82, 5.61]}, "normal to the film": {"static_permittivity's_numerical_range": {"r²SCAN+rVV10": [115, 129], "PBEsol": [130, 149], "LDA": [85.4, 92.6]}, "permittivity_between_fields_of_±1_MV_per_cm": {"r²SCAN+rVV10": 102, "PBEsol": 109, "LDA": 82.1}, "polarisation_gained_in_each_field_uC_per_cm2": {"r²SCAN+rVV10": [9.15, 8.72], "PBEsol": [9.47, 9.65], "LDA": [7.09, 7.27]}, "energy_stored_in_each_field_J_per_cm3": {"r²SCAN+rVV10": [4.24, 4.0], "PBEsol": [4.24, 4.28], "LDA": [3.38, 3.5]}}, "soft_mode_along_a_b_c_per_cm": {"r²SCAN+rVV10": [199, 162, 111], "PBEsol": [188, 155, 100], "LDA": [198, 183, 112]}, "its_share_of_the_ions'_permittivity": {"r²SCAN+rVV10": [0.36, 0.11, 0.52], "PBEsol": [0.4, 0.2, 0.66], "LDA": [0.29, 0.52, 0.1]}, "the_cell's_lowest_and_highest_optical_vibration_per_cm": {"PBEsol": [91, 837]}, "gap_eV": {"r²SCAN+rVV10": 2.46, "PBEsol": 2.13, "LDA": 2.15, "HSE06": 3.62, "dielectric-dependent hybrid": 3.68}, "dielectric-dependent_hybrid's_share_of_exact_exchange": 0.175, "space_group": {"r²SCAN+rVV10": "P2, barely polar", "PBEsol": "P2, barely polar", "LDA": "P2, barely polar"}, "a_b_c_A": {"r²SCAN+rVV10": [3.749, 3.749, 3.978], "PBEsol": [3.744, 3.744, 3.973], "LDA": [3.711, 3.711, 3.939]}, "angles_deg": {"r²SCAN+rVV10": [90.0, 90.0, 90.0], "PBEsol": [90.0, 90.0, 90.0], "LDA": [90.0, 90.0, 90.0]}, "volume_per_formula_unit_A3": {"r²SCAN+rVV10": 55.92, "PBEsol": 55.69, "LDA": 54.23}, "mean_polar_shift_of_Ti_along_a_b_c_A": {"r²SCAN+rVV10": [0.0, 0.0, -0.014], "PBEsol": [0.0, 0.0, -0.009], "LDA": [0.0, 0.0, -0.008]}, "polarisation_of_the_ions'_shifts_by_formal_charges_uC_per_cm2": {"r²SCAN+rVV10": 0.5, "PBEsol": 0.0, "LDA": 0.2}, "mean_angle_at_the_anions_that_join_octahedra_deg": {"r²SCAN+rVV10": 170.0, "PBEsol": 168.8, "LDA": 168.6}, "as_a_film": {"normal_along_a_b_c": [0.0, 0.0, 1.0], "mean_stress_in_the_plane_GPa": {"r²SCAN+rVV10": -10.0, "PBEsol": -9.4, "LDA": -10.1}, "energy_over_the_stress-free_cell_meV_per_formula_unit": {"r²SCAN+rVV10": 92.6, "PBEsol": 85.2, "LDA": 87.9}}, "what_explains_them_in_r²SCAN+rVV10": {"by_element": {"Sr": {"mean_bond_A": 2.662, "shortest_bond_A": 2.555, "coordination": 10.8, "largest_shift_A": 0.1, "mean_PBEsol_born_charge_along_a_b_c_e": [2.57, 2.49, 2.68]}, "La": {"mean_bond_A": 2.624, "shortest_bond_A": 2.509, "coordination": 10.6, "largest_shift_A": 0.09, "mean_PBEsol_born_charge_along_a_b_c_e": [4.09, 4.39, 4.41]}, "Ti": {"mean_bond_A": 1.932, "shortest_bond_A": 1.903, "coordination": 5.9, "largest_shift_A": 0.05, "mean_PBEsol_born_charge_along_a_b_c_e": [6.47, 6.79, 5.96]}, "Al": {"mean_bond_A": 1.884, "shortest_bond_A": 1.85, "coordination": 5.8, "largest_shift_A": 0.0, "mean_PBEsol_born_charge_along_a_b_c_e": [3.91, 3.83, 3.91]}, "O": {"largest_shift_A": 0.4, "mean_PBEsol_born_charge_along_a_b_c_e": [-2.93, -3.01, -2.85]}}, "framework's_bonds": {"ideal": 24, "lost": 0, "new": 0}, "valence_edge": {"over_the_mean_potential_at_the_oxygen_cores_eV": 122.33, "elements'_shares": {"O": 0.97}}, "conduction_edge": {"over_the_mean_potential_at_the_oxygen_cores_eV": 124.79, "elements'_shares": {"Ti": 0.96}}}, "changes": {"from": "perovskite SrTiO₃ with 1 La for Sr and 1 Al for Ti in 4 formula units, in the lowest arrangement found, as a (001) film at 0% biaxial strain", "1000 over the static permittivity normal to the film": {"r²SCAN+rVV10": -8.3, "PBEsol": -7.8, "LDA": -7.2, "methods_agree_on_the_sign": "yes"}, "1000 over the mean static permittivity": {"r²SCAN+rVV10": 6.8, "PBEsol": 3.0, "LDA": 5.9, "methods_agree_on_the_sign": "yes"}, "the permittivity between fields of ±1 MV/cm normal to the film": {"r²SCAN+rVV10": 42.0, "PBEsol": 43.6, "LDA": 28.3, "methods_agree_on_the_sign": "yes"}, "the gap, in eV": {"r²SCAN+rVV10": 0.1, "PBEsol": 0.09, "LDA": 0.13, "HSE06": 0.13, "dielectric-dependent hybrid": 0.12, "methods_agree_on_the_sign": "yes"}}, "wholly_in_r²SCAN+rVV10": {"method": "The same structure and force constants, with r²SCAN+rVV10's own optical permittivity and Born charges, from finite fields on a k-mesh of their own. In tests in PBEsol, such meshes made the optical permittivity 2 to 3% too low.", "static_permittivity_along_a_b_c": [42.6, 58.1, 116], "optical_permittivity_along_a_b_c": [5.09, 5.2, 5.03]}, "r²SCAN+rVV10_structure": {"cell_A": [[3.749, 3.749, 0.0], [3.749, -3.749, 0.0], [0.0, 0.0, -7.956]], "fractional_positions": {"Sr": "0.0000 0.0000 0.4908; 0.0000 0.0000 0.0118; 0.5000 0.5000 0.0088", "La": "0.5000 0.5000 0.4880", "Ti": "0.0000 0.5000 0.7554; 0.5000 0.0000 0.7523; 0.5000 0.0000 0.2467", "Al": "0.0000 0.5000 0.2494", "O": "0.0000 0.5000 0.4999; 0.0000 0.5000 0.9993; 0.2020 0.2005 0.7499; 0.5000 0.0000 0.5006; 0.2624 0.2701 0.2544; 0.5000 0.0000 0.9986; 0.3037 0.6975 0.7430; 0.2351 0.7581 0.2519; 0.6963 0.3025 0.7430; 0.7980 0.7995 0.7499; 0.7649 0.2419 0.2519; 0.7376 0.7299 0.2544"}}, "notes_on_the_results": {"doubts": ["The dopants have one of several orientations to the film, the same at every strain. In the stress-free cell, PBEsol's permittivity is 68.8 normal to this plane, and 68.8 to 189 over the planes that are equivalent without dopants or distortions."]}, "run_times": ["a search with the learned potential PET-MAD, 2 runs (20 atoms): 49 to 79 s each on 16 vCPUs (Intel Xeon).", "PBEsol relaxation in VASP, 4 runs (20 atoms): 176 to 287 s each on 16 vCPUs (AMD EPYC).", "PBEsol forces on displaced atoms in VASP, 11 runs (20 atoms): 513 to 1,162 s each on 16 vCPUs (AMD EPYC, Intel Xeon).", "r²SCAN+rVV10 relaxation in VASP, 3 runs (20 atoms): 872 to 1,617 s each on 16 vCPUs (AMD EPYC, Intel Xeon).", "PBEsol permittivity and Born charges by perturbation theory in VASP, 3 runs (20 atoms): 465 to 641 s each on 16 vCPUs (AMD EPYC, Intel Xeon).", "r²SCAN+rVV10 forces on displaced atoms in VASP, 10 runs (20 atoms): 475 to 962 s each on 16 vCPUs (AMD EPYC).", "r²SCAN+rVV10 relaxation under constant forces in VASP, 2 runs (20 atoms): 992 to 1,018 s each on 16 vCPUs (AMD EPYC).", "r²SCAN+rVV10 levels on a fine mesh in VASP (20 atoms): 233 s on 16 vCPUs (Intel Xeon).", "PBEsol relaxation under constant forces in VASP, 2 runs (20 atoms): 225 to 226 s each on 16 vCPUs (AMD EPYC).", "PBEsol levels on a fine mesh in VASP, 3 runs (20 atoms): 118 to 124 s each on 16 vCPUs (Intel Xeon).", "LDA relaxation in VASP, 2 runs (20 atoms): 249 to 315 s each on 16 vCPUs (AMD EPYC, Intel Xeon).", "LDA forces on displaced atoms in VASP, 4 runs (20 atoms): 114 to 896 s each on 16 vCPUs (AMD EPYC, Intel Xeon).", "LDA permittivity and Born charges by perturbation theory in VASP (20 atoms): 837 s on 16 vCPUs (AMD EPYC).", "LDA relaxation under constant forces in VASP, 2 runs (20 atoms): 197 to 220 s each on 16 vCPUs (AMD EPYC).", "LDA levels on a fine mesh in VASP (20 atoms): 247 s on 16 vCPUs (AMD EPYC).", "HSE06 single point in VASP, 2 runs (20 atoms): 337 to 444 s each on 32 vCPUs (AMD EPYC).", "dielectric-dependent hybrid single point in VASP (20 atoms): 391 s on 32 vCPUs (AMD EPYC).", "r²SCAN+rVV10 permittivity and Born charges in finite fields in VASP (20 atoms): 2,611 s on 32 vCPUs (AMD EPYC)."]}